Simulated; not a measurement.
{"formula": "Mg2TiO4", "space_group": "Imma", "property": "infrared spectrum", "method": {"name": "r²SCAN, from the harmonic vibrations at Γ and the Born charges", "program": "dft", "known_error": "In our tests of r²SCAN on 200 measured infrared and Raman lines of 41 crystals, half of the frequencies were within 1.6% and nine in ten within 7%, soft ones worst, but no intensity was compared with a measurement."}, "notes": ["By symmetry, the optical modes are 5Ag + 2B1g + 4B2g + 4B3g, seen in Raman spectra alone; 8B1u + 6B2u + 6B3u, seen in infrared spectra alone; and 4Au, seen in neither.", "Only a few kinds of bond are examined in naming a mode's motion, so it may also stretch others.", "The lines are at their harmonic, transverse frequencies, and a negative one is imaginary. Stability away from Γ wasn't calculated. Intensities are areas, averaged over directions and for a mole of the formula as it's written. A relative one has the largest as 100, and is null where symmetry forbids the line. Brackets give the direction of the field that is absorbed. Only the main shares of the kinetic energy are given.", "The remaining notes are on the crystal's structure and ground state.", "In a wide-gap oxide of Ti, V, Nb, Ta, Mo or W, the gap in r²SCAN is typically 0 to 15% below the measured edge of absorption, by our tests."], "caution": "The crystal's structure or ground state is in some doubt; see the notes after the results.", "structure": {"cell": {"a": 5.932, "b": 5.97, "c": 8.461}, "sites": [["Mg", "4c", 0.25, 0.25, 0.25], ["Mg", "4e", 0, 0.25, 0.636], ["Ti", "4a", 0, 0, 0], ["O", "8h", 0, 0.0147, 0.2272], ["O", "8i", 0.2247, 0.25, 0.0021]], "relaxed_in": "r²SCAN", "starting_structure": "a calculated one from the Materials Project"}, "values": {"infrared_active_lines": 20, "strongest_line_cm-1": 387, "its_intensity_km_per_mol": 1500, "total_intensity_km_per_mol": 6760, "highest_polar_longitudinal_frequency_cm-1": 802, "lines": [{"frequency_cm-1": -37, "symmetry": "B2u (∥ b)", "relative_intensity": 95, "raman_active": false, "kinetic_energy": "Ti 70%, O 21%", "motion": "stretches Ti–O"}, {"frequency_cm-1": 44, "symmetry": "Au", "relative_intensity": null, "raman_active": false, "kinetic_energy": "Ti 96%", "motion": "stretches Ti–O"}, {"frequency_cm-1": 187, "symmetry": "B3u (∥ a)", "relative_intensity": 2, "raman_active": false, "kinetic_energy": "Mg 64%, Ti 19%, O 17%"}, {"frequency_cm-1": 199, "symmetry": "B2u (∥ b)", "relative_intensity": 13, "raman_active": false, "kinetic_energy": "Ti 58%, Mg 29%"}, {"frequency_cm-1": 250, "symmetry": "Au", "relative_intensity": null, "raman_active": false, "kinetic_energy": "O 56%, Mg 43%"}, {"frequency_cm-1": 256, "symmetry": "B3u (∥ a)", "relative_intensity": 11, "raman_active": false, "kinetic_energy": "Mg 69%, O 31%"}, {"frequency_cm-1": 269, "symmetry": "B1u (∥ c)", "relative_intensity": 1, "raman_active": false, "kinetic_energy": "Mg 60%, O 21%, Ti 18%"}, {"frequency_cm-1": 275, "symmetry": "Ag", "relative_intensity": null, "raman_active": true, "kinetic_energy": "Mg 55%, O 45%"}, {"frequency_cm-1": 276, "symmetry": "B2g", "relative_intensity": null, "raman_active": true, "kinetic_energy": "Mg 50%, O 50%"}, {"frequency_cm-1": 280, "symmetry": "B3g", "relative_intensity": null, "raman_active": true, "kinetic_energy": "Mg 64%, O 36%"}, {"frequency_cm-1": 295, "symmetry": "B2u (∥ b)", "relative_intensity": 61, "raman_active": false, "kinetic_energy": "O 64%, Mg 35%"}, {"frequency_cm-1": 297, "symmetry": "B1u (∥ c)", "relative_intensity": 5, "raman_active": false, "kinetic_energy": "Mg 71%, Ti 28%"}, {"frequency_cm-1": 340, "symmetry": "B2g", "relative_intensity": null, "raman_active": true, "kinetic_energy": "O 70%, Mg 30%"}, {"frequency_cm-1": 343, "symmetry": "B1g", "relative_intensity": null, "raman_active": true, "kinetic_energy": "O 100%"}, {"frequency_cm-1": 367, "symmetry": "B3u (∥ a)", "relative_intensity": 11, "raman_active": false, "kinetic_energy": "O 67%, Mg 33%", "motion": "stretches Mg–O"}, {"frequency_cm-1": 387, "symmetry": "B1u (∥ c)", "relative_intensity": 100, "raman_active": false, "kinetic_energy": "O 48%, Mg 41%", "motion": "stretches Mg–O"}, {"frequency_cm-1": 388, "symmetry": "B2u (∥ b)", "relative_intensity": 7, "raman_active": false, "kinetic_energy": "O 65%, Mg 34%", "motion": "stretches Mg–O"}, {"frequency_cm-1": 389, "symmetry": "Au", "relative_intensity": null, "raman_active": false, "kinetic_energy": "Mg 52%, O 45%", "motion": "stretches Mg–O"}, {"frequency_cm-1": 392, "symmetry": "B1g", "relative_intensity": null, "raman_active": true, "kinetic_energy": "O 100%", "motion": "stretches Ti–O"}, {"frequency_cm-1": 401, "symmetry": "B3g", "relative_intensity": null, "raman_active": true, "kinetic_energy": "O 93%", "motion": "stretches Ti–O"}, {"frequency_cm-1": 409, "symmetry": "Ag", "relative_intensity": null, "raman_active": true, "kinetic_energy": "O 70%, Mg 30%"}, {"frequency_cm-1": 427, "symmetry": "B3u (∥ a)", "relative_intensity": 45, "raman_active": false, "kinetic_energy": "Mg 58%, O 42%", "motion": "stretches Mg–O"}, {"frequency_cm-1": 447, "symmetry": "B3u (∥ a)", "relative_intensity": 0, "raman_active": false, "kinetic_energy": "O 43%, Mg 32%, Ti 25%", "motion": "stretches Mg–O"}, {"frequency_cm-1": 469, "symmetry": "B1u (∥ c)", "relative_intensity": 0, "raman_active": false, "kinetic_energy": "Ti 36%, O 33%, Mg 30%"}, {"frequency_cm-1": 484, "symmetry": "B2g", "relative_intensity": null, "raman_active": true, "kinetic_energy": "O 83%, Mg 17%", "motion": "stretches Mg–O"}, {"frequency_cm-1": 498, "symmetry": "Au", "relative_intensity": null, "raman_active": false, "kinetic_energy": "O 98%"}, {"frequency_cm-1": 502, "symmetry": "B2u (∥ b)", "relative_intensity": 8, "raman_active": false, "kinetic_energy": "Mg 46%, O 30%, Ti 24%"}, {"frequency_cm-1": 517, "symmetry": "B1u (∥ c)", "relative_intensity": 0, "raman_active": false, "kinetic_energy": "O 85%", "motion": "stretches Mg–O"}, {"frequency_cm-1": 531, "symmetry": "B3g", "relative_intensity": null, "raman_active": true, "kinetic_energy": "O 74%, Mg 26%", "motion": "stretches Mg–O"}, {"frequency_cm-1": 536, "symmetry": "Ag", "relative_intensity": null, "raman_active": true, "kinetic_energy": "O 89%", "motion": "stretches Mg–O and Ti–O"}, {"frequency_cm-1": 544, "symmetry": "B3u (∥ a)", "relative_intensity": 30, "raman_active": false, "kinetic_energy": "O 60%, Ti 26%", "motion": "stretches Ti–O and Mg–O"}, {"frequency_cm-1": 547, "symmetry": "B1u (∥ c)", "relative_intensity": 2, "raman_active": false, "kinetic_energy": "Ti 52%, Mg 26%, O 21%"}, {"frequency_cm-1": 551, "symmetry": "B2g", "relative_intensity": null, "raman_active": true, "kinetic_energy": "O 97%", "motion": "stretches Mg–O"}, {"frequency_cm-1": 579, "symmetry": "B1u (∥ c)", "relative_intensity": 34, "raman_active": false, "kinetic_energy": "O 61%, Mg 21%, Ti 17%", "motion": "stretches Ti–O"}, {"frequency_cm-1": 586, "symmetry": "Ag", "relative_intensity": null, "raman_active": true, "kinetic_energy": "O 96%", "motion": "stretches Mg–O"}, {"frequency_cm-1": 599, "symmetry": "B2u (∥ b)", "relative_intensity": 9, "raman_active": false, "kinetic_energy": "O 66%, Mg 18%, Ti 16%", "motion": "stretches Mg–O and Ti–O"}, {"frequency_cm-1": 628, "symmetry": "B1u (∥ c)", "relative_intensity": 15, "raman_active": false, "kinetic_energy": "O 89%", "motion": "stretches Mg–O"}, {"frequency_cm-1": 670, "symmetry": "B3g", "relative_intensity": null, "raman_active": true, "kinetic_energy": "O 98%", "motion": "stretches Ti–O"}, {"frequency_cm-1": 702, "symmetry": "Ag", "relative_intensity": null, "raman_active": true, "kinetic_energy": "O 100%", "motion": "stretches Ti–O and Mg–O"}]}, "ground_state": {"method": "r²SCAN", "program": "dft", "energy_above_hull_meV_per_atom": 26, "magnetic_order": "none"}, "notes_on_the_results": {"notes": ["The second strongest line, at 37i cm⁻¹, is 95% as strong as the strongest, so a small error could make them change places.", "The Born charges, as means over directions and each element's atoms, are 2.09 for Mg, 4.81 for Ti and −2.25 for O. A line's dipole needn't follow from the mean Born charges, since their principal values run from 1.04 to 2.86 for Mg, from 2.99 to 6.58 for Ti and from −3.33 to −1.51 for O.", "The remaining notes are on the crystal's structure and ground state.", "Another structure of this formula, one from the Materials Project in space group P4_122, lies 21 meV per atom below the crystal."]}, "run_times": {"this_property": ["r²SCAN DFPT Γ-point phonons, permittivity and Born charges with their ground state (14 atoms, 4×4×4 k-mesh, further k-points of its own for the field's response): 26 s on 16 vCPUs (AMD EPYC).", "r²SCAN DFPT Γ-point phonons with their ground state (14 atoms, 6×6×6 k-mesh): 38 s on 16 vCPUs (AMD EPYC).", "Together these used 17 vCPU-minutes."]}}